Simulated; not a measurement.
{"series": "A molecule breaks one of its bonds on a bare surface (the surface: bare β-Si₃N₄(0001))", "what_changes": "the etchant", "about": "These values are gathered from the members' own records, and the series may have further members that aren't given here. A pair of members is compared in the methods that have both. The methods disagree on it if two put it in opposite orders, each by more than any stated margin, and it's otherwise too close to tell if one is within that margin. Signs are counted likewise. A percentage is null where the mean size is within the margin. Agreement between methods doesn't show that they're right.", "quantities": [{"quantity": "the barrier from the lowest earlier minimum on the surface to the saddle, in eV", "methods_and_checks": ["Plane-wave PAW DFT on slabs in VASP 6.6.1, with no zero-point terms. A learned potential proposed the structures, r²SCAN+rVV10 converged them, and any other method is a single point on those. This sort of step hasn't been checked against measurements. Where 17 saddles from the same search were set against experiments, mostly for small molecules on silicon and metals, r²SCAN+rVV10's energy from the gas was off by 0.38 eV on average (70% of their mean size), and too low in 16. These checks, and any counts of repeated searches, are from calculations in our DFT code, another code. The quickest 26 of 28 steps that were searched afresh in both codes had the same sort of outcome, though in one a search found only a part of the path. Their r²SCAN+rVV10 barriers and other energies differed by a mean 0.018 eV (under 2%), and by at most 0.05 eV but for two reaction energies (0.13 and 0.28 eV), whose searches probably found different products. The other 2 weren't compared. RPBE has no dispersion term, so can put a state that dispersion binds, as it does a large adsorbed molecule, far too high. The methods' agreement is therefore also counted without it."], "members": [{"member": "Br₂", "note": "Its own record lists a doubt. Its path leads to Br (on 1 N and 1 Si) + Br (on 1 Si), in a form 1.41 eV above the lowest product found in r²SCAN+rVV10. The barrier to that one wasn't calculated.", "r²SCAN+rVV10": 0.57, "HSE06-D3(BJ)": 0.54, "rev-vdW-DF2": 0.55, "RPBE": 0.72}, {"member": "CCl₄", "note": "A path with no barrier was found."}, {"member": "CF₃I", "note": "Its own record lists a doubt.", "r²SCAN+rVV10": 1.47, "HSE06-D3(BJ)": 1.74, "rev-vdW-DF2": 1.4, "RPBE": 1.52}, {"member": "CHF₃", "note": "Its own record lists a doubt.", "r²SCAN+rVV10": 0.17, "HSE06-D3(BJ)": 0.25, "rev-vdW-DF2": 0.14, "RPBE": 0.2}, {"member": "CH₂F₂", "note": "Its own record lists a doubt. Its path leads to CH₂F (on 1 N) + F (on 1 Si), in a form 0.69 eV above the lowest product found in r²SCAN+rVV10. The barrier to that one wasn't calculated.", "r²SCAN+rVV10": 0.28, "HSE06-D3(BJ)": 0.34, "rev-vdW-DF2": 0.21, "RPBE": 0.27}, {"member": "CH₃F", "note": "Its own record lists a doubt. ", "r²SCAN+rVV10": 0.69, "HSE06-D3(BJ)": 0.85, "rev-vdW-DF2": 0.61, "RPBE": 0.68}, {"member": "COF₂", "note": "A path with no barrier was found. Its path starts from an adduct with the surface, whose forming wasn't followed."}, {"member": "ClF₃", "note": "A path with no barrier was found."}, {"member": "F₂", "note": "A path with no barrier was found."}, {"member": "NF₃", "note": "A path with no barrier was found."}, {"member": "PF₃", "note": "Its own record lists a doubt. Its path starts from an adduct with the surface, whose forming wasn't followed.", "r²SCAN+rVV10": 0.08, "HSE06-D3(BJ)": 0.08, "rev-vdW-DF2": 0.06, "RPBE": 0.1}, {"member": "SF₄", "note": "A path with no barrier was found."}, {"member": "SF₆", "note": "No path was found."}, {"member": "SOCl₂", "note": "A path with no barrier was found."}], "agreement": {"margin": 0.03, "all methods but RPBE": {"on_each_member's_sign": {"agree": 6, "disagree": 0}, "on_each_pair's_order": {"agree": 15, "disagree": 0}}, "all methods": {"on_each_member's_sign": {"agree": 6, "disagree": 0}, "on_each_pair's_order": {"agree": 14, "disagree": 1}}, "HSE06-D3(BJ) against r²SCAN+rVV10": {"on_each_member's_sign": {"agree": 6, "disagree": 0}, "on_each_pair's_order": {"agree": 15, "disagree": 0}, "mean_difference": 0.09, "mean_absolute_difference_as_percent_of_the_mean_size": 18.4, "mean_absolute_difference_in_changes_between_members_as_percent_of_their_mean_size": 22.7}, "rev-vdW-DF2 against r²SCAN+rVV10": {"on_each_member's_sign": {"agree": 6, "disagree": 0}, "on_each_pair's_order": {"agree": 15, "disagree": 0}, "mean_difference": -0.0483, "mean_absolute_difference_as_percent_of_the_mean_size": 8.9, "mean_absolute_difference_in_changes_between_members_as_percent_of_their_mean_size": 5.6}, "RPBE against r²SCAN+rVV10": {"on_each_member's_sign": {"agree": 6, "disagree": 0}, "on_each_pair's_order": {"agree": 14, "disagree": 1}, "mean_difference": 0.0383, "mean_absolute_difference_as_percent_of_the_mean_size": 8.3, "mean_absolute_difference_in_changes_between_members_as_percent_of_their_mean_size": 11.3}}}, {"quantity": "the largest rise on the whole way from the reactants to the products, any desorption included, in eV", "methods_and_checks": ["Plane-wave PAW DFT on slabs in VASP 6.6.1, with no zero-point terms. A learned potential proposed the structures, r²SCAN+rVV10 converged them, and any other method is a single point on those. This sort of step hasn't been checked against measurements. Where 17 saddles from the same search were set against experiments, mostly for small molecules on silicon and metals, r²SCAN+rVV10's energy from the gas was off by 0.38 eV on average (70% of their mean size), and too low in 16. These checks, and any counts of repeated searches, are from calculations in our DFT code, another code. The quickest 26 of 28 steps that were searched afresh in both codes had the same sort of outcome, though in one a search found only a part of the path. Their r²SCAN+rVV10 barriers and other energies differed by a mean 0.018 eV (under 2%), and by at most 0.05 eV but for two reaction energies (0.13 and 0.28 eV), whose searches probably found different products. The other 2 weren't compared. RPBE has no dispersion term, so can put a state that dispersion binds, as it does a large adsorbed molecule, far too high. The methods' agreement is therefore also counted without it."], "members": [{"member": "Br₂", "note": "Its own record lists a doubt. Its path leads to Br (on 1 N and 1 Si) + Br (on 1 Si), in a form 1.41 eV above the lowest product found in r²SCAN+rVV10. The barrier to that one wasn't calculated.", "r²SCAN+rVV10": 0.57, "HSE06-D3(BJ)": 0.54, "rev-vdW-DF2": 0.55, "RPBE": 0.72}, {"member": "CCl₄", "note": "A path with no barrier was found. The rise from the adsorbed complex is unknown."}, {"member": "CF₃I", "note": "Its own record lists a doubt.", "r²SCAN+rVV10": 1.47, "HSE06-D3(BJ)": 1.74, "rev-vdW-DF2": 1.4, "RPBE": 1.52}, {"member": "CHF₃", "note": "Its own record lists a doubt.", "r²SCAN+rVV10": 0.17, "HSE06-D3(BJ)": 0.25, "rev-vdW-DF2": 0.14, "RPBE": 0.2}, {"member": "CH₂F₂", "note": "Its own record lists a doubt. Its path leads to CH₂F (on 1 N) + F (on 1 Si), in a form 0.69 eV above the lowest product found in r²SCAN+rVV10. The barrier to that one wasn't calculated.", "r²SCAN+rVV10": 0.28, "HSE06-D3(BJ)": 0.34, "rev-vdW-DF2": 0.21, "RPBE": 0.27}, {"member": "CH₃F", "note": "Its own record lists a doubt. ", "r²SCAN+rVV10": 0.69, "HSE06-D3(BJ)": 0.85, "rev-vdW-DF2": 0.61, "RPBE": 0.68}, {"member": "COF₂", "note": "No saddle was found. Its own record lists a doubt. DFT also found a path with no barrier, whose end or products lie higher. Its path starts from an adduct with the surface, whose forming wasn't followed.", "r²SCAN+rVV10": 0.0}, {"member": "ClF₃", "note": "No saddle was found. Its own record lists a doubt.", "r²SCAN+rVV10": 0.0}, {"member": "F₂", "note": "No saddle was found. Its own record lists a doubt.", "r²SCAN+rVV10": 0.0}, {"member": "NF₃", "note": "A path with no barrier was found. The rise from the adsorbed complex is unknown."}, {"member": "PF₃", "note": "Its own record lists a doubt. Its path starts from an adduct with the surface, whose forming wasn't followed.", "r²SCAN+rVV10": 0.08, "HSE06-D3(BJ)": 0.08, "rev-vdW-DF2": 0.06, "RPBE": 0.1}, {"member": "SF₄", "note": "No saddle was found. Its own record lists a doubt.", "r²SCAN+rVV10": 0.0}, {"member": "SF₆", "note": "No path was found."}, {"member": "SOCl₂", "note": "No saddle was found. Its own record lists a doubt.", "r²SCAN+rVV10": 0.0}], "agreement": {"margin": 0.03, "all methods but RPBE": {"on_each_member's_sign": {"agree": 6, "disagree": 0}, "on_each_pair's_order": {"agree": 15, "disagree": 0}}, "all methods": {"on_each_member's_sign": {"agree": 6, "disagree": 0}, "on_each_pair's_order": {"agree": 14, "disagree": 1}}, "HSE06-D3(BJ) against r²SCAN+rVV10": {"on_each_member's_sign": {"agree": 6, "disagree": 0}, "on_each_pair's_order": {"agree": 15, "disagree": 0}, "mean_difference": 0.09, "mean_absolute_difference_as_percent_of_the_mean_size": 18.4, "mean_absolute_difference_in_changes_between_members_as_percent_of_their_mean_size": 22.7}, "rev-vdW-DF2 against r²SCAN+rVV10": {"on_each_member's_sign": {"agree": 6, "disagree": 0}, "on_each_pair's_order": {"agree": 15, "disagree": 0}, "mean_difference": -0.0483, "mean_absolute_difference_as_percent_of_the_mean_size": 8.9, "mean_absolute_difference_in_changes_between_members_as_percent_of_their_mean_size": 5.6}, "RPBE against r²SCAN+rVV10": {"on_each_member's_sign": {"agree": 6, "disagree": 0}, "on_each_pair's_order": {"agree": 14, "disagree": 1}, "mean_difference": 0.0383, "mean_absolute_difference_as_percent_of_the_mean_size": 8.3, "mean_absolute_difference_in_changes_between_members_as_percent_of_their_mean_size": 11.3}}}, {"quantity": "the saddle's energy from the gas, in eV", "methods_and_checks": ["Plane-wave PAW DFT on slabs in VASP 6.6.1, with no zero-point terms. A learned potential proposed the structures, r²SCAN+rVV10 converged them, and any other method is a single point on those. This sort of step hasn't been checked against measurements. Where 17 saddles from the same search were set against experiments, mostly for small molecules on silicon and metals, r²SCAN+rVV10's energy from the gas was off by 0.38 eV on average (70% of their mean size), and too low in 16. These checks, and any counts of repeated searches, are from calculations in our DFT code, another code. The quickest 26 of 28 steps that were searched afresh in both codes had the same sort of outcome, though in one a search found only a part of the path. Their r²SCAN+rVV10 barriers and other energies differed by a mean 0.018 eV (under 2%), and by at most 0.05 eV but for two reaction energies (0.13 and 0.28 eV), whose searches probably found different products. The other 2 weren't compared. RPBE has no dispersion term, so can put a state that dispersion binds, as it does a large adsorbed molecule, far too high. The methods' agreement is therefore also counted without it."], "members": [{"member": "Br₂", "note": "Its own record lists a doubt. Its path leads to Br (on 1 N and 1 Si) + Br (on 1 Si), in a form 1.41 eV above the lowest product found in r²SCAN+rVV10. The barrier to that one wasn't calculated.", "r²SCAN+rVV10": -0.91, "HSE06-D3(BJ)": -0.92, "rev-vdW-DF2": -0.91, "RPBE": -0.02}, {"member": "CCl₄", "note": "A path with no barrier was found."}, {"member": "CF₃I", "note": "Its own record lists a doubt.", "r²SCAN+rVV10": 0.24, "HSE06-D3(BJ)": 0.42, "rev-vdW-DF2": 0.21, "RPBE": 1.1}, {"member": "CHF₃", "note": "Its own record lists a doubt.", "r²SCAN+rVV10": -0.78, "HSE06-D3(BJ)": -0.52, "rev-vdW-DF2": -0.61, "RPBE": 0.14}, {"member": "CH₂F₂", "note": "Its own record lists a doubt. Its path leads to CH₂F (on 1 N) + F (on 1 Si), in a form 0.69 eV above the lowest product found in r²SCAN+rVV10. The barrier to that one wasn't calculated.", "r²SCAN+rVV10": -0.86, "HSE06-D3(BJ)": -0.67, "rev-vdW-DF2": -0.72, "RPBE": 0.0}, {"member": "CH₃F", "note": "Its own record lists a doubt. ", "r²SCAN+rVV10": -0.54, "HSE06-D3(BJ)": -0.26, "rev-vdW-DF2": -0.4, "RPBE": 0.26}, {"member": "COF₂", "note": "A path with no barrier was found. Its path starts from an adduct with the surface, whose forming wasn't followed."}, {"member": "ClF₃", "note": "A path with no barrier was found."}, {"member": "F₂", "note": "A path with no barrier was found."}, {"member": "NF₃", "note": "A path with no barrier was found."}, {"member": "PF₃", "note": "Its own record lists a doubt. Its path starts from an adduct with the surface, whose forming wasn't followed.", "r²SCAN+rVV10": -1.66, "HSE06-D3(BJ)": -1.67, "rev-vdW-DF2": -1.41, "RPBE": -0.64}, {"member": "SF₄", "note": "A path with no barrier was found."}, {"member": "SF₆", "note": "No path was found."}, {"member": "SOCl₂", "note": "A path with no barrier was found."}], "agreement": {"margin": 0.03, "all methods but RPBE": {"on_each_member's_sign": {"agree": 6, "disagree": 0}, "on_each_pair's_order": {"agree": 15, "disagree": 0}}, "all methods": {"on_each_member's_sign": {"agree": 2, "disagree": 2, "too_close_to_tell": 2}, "on_each_pair's_order": {"agree": 14, "disagree": 0, "too_close_to_tell": 1}}, "HSE06-D3(BJ) against r²SCAN+rVV10": {"on_each_member's_sign": {"agree": 6, "disagree": 0}, "on_each_pair's_order": {"agree": 15, "disagree": 0}, "mean_difference": 0.148, "mean_absolute_difference_as_percent_of_the_mean_size": 18.6, "mean_absolute_difference_in_changes_between_members_as_percent_of_their_mean_size": 21.2}, "rev-vdW-DF2 against r²SCAN+rVV10": {"on_each_member's_sign": {"agree": 6, "disagree": 0}, "on_each_pair's_order": {"agree": 15, "disagree": 0}, "mean_difference": 0.112, "mean_absolute_difference_as_percent_of_the_mean_size": 14.6, "mean_absolute_difference_in_changes_between_members_as_percent_of_their_mean_size": 17.9}, "RPBE against r²SCAN+rVV10": {"on_each_member's_sign": {"agree": 2, "disagree": 2, "too_close_to_tell": 2}, "on_each_pair's_order": {"agree": 14, "disagree": 0, "too_close_to_tell": 1}, "mean_difference": 0.892, "mean_absolute_difference_as_percent_of_the_mean_size": 107.2, "mean_absolute_difference_in_changes_between_members_as_percent_of_their_mean_size": 12.3}}}, {"quantity": "the adsorption energy, in eV", "methods_and_checks": ["Plane-wave PAW DFT on slabs in VASP 6.6.1, with no zero-point terms. A learned potential proposed the structures, r²SCAN+rVV10 converged them, and any other method is a single point on those. This sort of step hasn't been checked against measurements. Where 17 saddles from the same search were set against experiments, mostly for small molecules on silicon and metals, r²SCAN+rVV10's energy from the gas was off by 0.38 eV on average (70% of their mean size), and too low in 16. These checks, and any counts of repeated searches, are from calculations in our DFT code, another code. The quickest 26 of 28 steps that were searched afresh in both codes had the same sort of outcome, though in one a search found only a part of the path. Their r²SCAN+rVV10 barriers and other energies differed by a mean 0.018 eV (under 2%), and by at most 0.05 eV but for two reaction energies (0.13 and 0.28 eV), whose searches probably found different products. The other 2 weren't compared. RPBE has no dispersion term, so can put a state that dispersion binds, as it does a large adsorbed molecule, far too high. The methods' agreement is therefore also counted without it."], "members": [{"member": "Br₂", "note": "Its own record lists a doubt.", "r²SCAN+rVV10": -1.47, "HSE06-D3(BJ)": -1.47, "rev-vdW-DF2": -1.47, "RPBE": -0.74}, {"member": "CCl₄", "note": "Its own record lists a doubt.", "r²SCAN+rVV10": -0.92, "HSE06-D3(BJ)": -0.94, "rev-vdW-DF2": -0.86, "RPBE": 0.01}, {"member": "CF₃I", "note": "Its own record lists a doubt.", "r²SCAN+rVV10": -1.23, "HSE06-D3(BJ)": -1.32, "rev-vdW-DF2": -1.2, "RPBE": -0.42}, {"member": "CH₂F₂", "note": "Its own record lists a doubt.", "r²SCAN+rVV10": -1.14, "HSE06-D3(BJ)": -1.01, "rev-vdW-DF2": -0.94, "RPBE": -0.27}, {"member": "CH₃F", "note": "Its own record lists a doubt. ", "r²SCAN+rVV10": -1.23, "HSE06-D3(BJ)": -1.11, "rev-vdW-DF2": -1.01, "RPBE": -0.41}, {"member": "COF₂", "note": "Its lowest adsorbed state is an adduct, at -3.18 eV in r²SCAN+rVV10. Its path starts from an adduct with the surface, whose forming wasn't followed."}, {"member": "NF₃", "note": "Its own record lists a doubt.", "r²SCAN+rVV10": -0.66, "HSE06-D3(BJ)": -0.58, "rev-vdW-DF2": -0.48, "RPBE": 0.13}, {"member": "PF₃", "note": "Its lowest adsorbed state is an adduct, at -1.74 eV in r²SCAN+rVV10. Its path starts from an adduct with the surface, whose forming wasn't followed."}, {"member": "SF₆", "note": "Its own record lists a doubt.", "r²SCAN+rVV10": -0.46, "HSE06-D3(BJ)": -0.34, "rev-vdW-DF2": -0.3, "RPBE": 0.36}], "agreement": {"margin": 0.03, "all methods but RPBE": {"on_each_member's_sign": {"agree": 7, "disagree": 0}, "on_each_pair's_order": {"agree": 20, "disagree": 0, "too_close_to_tell": 1}}, "all methods": {"on_each_member's_sign": {"agree": 4, "disagree": 2, "too_close_to_tell": 1}, "on_each_pair's_order": {"agree": 20, "disagree": 0, "too_close_to_tell": 1}}, "HSE06-D3(BJ) against r²SCAN+rVV10": {"on_each_member's_sign": {"agree": 7, "disagree": 0}, "on_each_pair's_order": {"agree": 20, "disagree": 0, "too_close_to_tell": 1}, "mean_difference": 0.0486, "mean_absolute_difference_as_percent_of_the_mean_size": 7.9, "mean_absolute_difference_in_changes_between_members_as_percent_of_their_mean_size": 23.7}, "rev-vdW-DF2 against r²SCAN+rVV10": {"on_each_member's_sign": {"agree": 7, "disagree": 0}, "on_each_pair's_order": {"agree": 20, "disagree": 0, "too_close_to_tell": 1}, "mean_difference": 0.121, "mean_absolute_difference_as_percent_of_the_mean_size": 12.0, "mean_absolute_difference_in_changes_between_members_as_percent_of_their_mean_size": 25.0}, "RPBE against r²SCAN+rVV10": {"on_each_member's_sign": {"agree": 4, "disagree": 2, "too_close_to_tell": 1}, "on_each_pair's_order": {"agree": 20, "disagree": 0, "too_close_to_tell": 1}, "mean_difference": 0.824, "mean_absolute_difference_as_percent_of_the_mean_size": 81.2, "mean_absolute_difference_in_changes_between_members_as_percent_of_their_mean_size": 17.2}}}, {"quantity": "the reaction energy, in eV", "methods_and_checks": ["Plane-wave PAW DFT on slabs in VASP 6.6.1, with no zero-point terms. A learned potential proposed the structures, r²SCAN+rVV10 converged them, and any other method is a single point on those. This sort of step hasn't been checked against measurements. Where 17 saddles from the same search were set against experiments, mostly for small molecules on silicon and metals, r²SCAN+rVV10's energy from the gas was off by 0.38 eV on average (70% of their mean size), and too low in 16. These checks, and any counts of repeated searches, are from calculations in our DFT code, another code. The quickest 26 of 28 steps that were searched afresh in both codes had the same sort of outcome, though in one a search found only a part of the path. Their r²SCAN+rVV10 barriers and other energies differed by a mean 0.018 eV (under 2%), and by at most 0.05 eV but for two reaction energies (0.13 and 0.28 eV), whose searches probably found different products. The other 2 weren't compared. RPBE has no dispersion term, so can put a state that dispersion binds, as it does a large adsorbed molecule, far too high. The methods' agreement is therefore also counted without it. A member's note names its product. In a plain one just one of the gas's bonds has parted, no halogen has taken the site of one of the surface's anions, and no two of those have bonded. A product that has reacted further can lie far lower, and so doesn't compare with plain ones."], "members": [{"member": "Br₂", "note": "Its own record lists a doubt. Its path ends as Br (on 1 N and 1 Si) + Br (on 1 Si). It's to the lowest product found, which is at another bond or site than the path. The path's own is -1.84 eV in r²SCAN+rVV10. The lowest product found is another form of Br (on 1 N and 1 Si) + Br (on 1 Si).", "r²SCAN+rVV10": -3.25, "HSE06-D3(BJ)": -3.42, "rev-vdW-DF2": -3.02, "RPBE": -2.06}, {"member": "CCl₄", "note": "Its own record lists a doubt. The value isn't for a plain product, since two of the gas's bonds have parted or stretched by over a fifth. The lowest product found with just one bond parted has a fragment upside down or unbound. Bound through its central atom, that fragment parted further as DFT relaxed it. Its path ends as CCl₃ (near the surface, with no covalent bond to it) + Cl (on 1 Si), where the CCl₃ is held as a cation, with a Bader charge of +0.4. It's to the lowest product found, which is at another bond or site than the path. The path's own is -1.13 eV in r²SCAN+rVV10. The lowest product found with the following fragments is CCl₃ (on 1 N and 1 Si) + Cl (on 1 Si).", "r²SCAN+rVV10": -2.41, "HSE06-D3(BJ)": -2.44, "rev-vdW-DF2": -2.18, "RPBE": -0.82}, {"member": "CF₃I", "note": "Its own record lists a doubt. Its path ends as CF₂ (on 1 N) + F (on 1 Si) + I (on 1 Si). That has reacted further, for -5.14 eV in r²SCAN+rVV10, and the value is to the lowest product found that hasn't. The lowest product also has Si86–N101 formed, which its energy includes. The lowest product found with no other bond of the gas parted is CF₃ (on 1 N) + I (on 1 Si).", "HSE06-D3(BJ)": -3.18, "rev-vdW-DF2": -2.96, "RPBE": -1.81}, {"member": "CHF₃", "note": "Its own record lists a doubt. The value isn't for a plain product, since two of the gas's bonds have parted. Its path ends as CHF (on 1 N) + 2 F (each on 1 Si), with the surface's Si86–N97 parted, and Si86–N101 and Si89–N99 formed. It's to the lowest product found, which is at another bond or site than the path. The path's own is -5.60 eV in r²SCAN+rVV10. The lowest product found with the same fragments as the path's end is CHF (on 1 N) + 2 F (each on 1 Si). The lowest product found with just one bond parted gives -3.27 eV in r²SCAN+rVV10, but has a poor site or pose, and from a better one its fragments parted further as DFT relaxed them.", "r²SCAN+rVV10": -5.88, "HSE06-D3(BJ)": -5.64, "rev-vdW-DF2": -5.45, "RPBE": -4.57}, {"member": "CH₂F₂", "note": "Its own record lists a doubt. Its path ends as CH₂F (on 1 N) + F (on 1 Si). It's to the lowest product found, which is at another bond or site than the path. The path's own is -3.44 eV in r²SCAN+rVV10. The lowest product found with no other bond of the gas parted is another form of CH₂F (on 1 N) + F (on 1 Si).", "r²SCAN+rVV10": -4.13, "HSE06-D3(BJ)": -3.99, "rev-vdW-DF2": -3.81, "RPBE": -3.03}, {"member": "CH₃F", "note": "Its own record lists a doubt. Its path ends as CH₃ (on 1 N) + F (on 1 Si).", "r²SCAN+rVV10": -4.51, "HSE06-D3(BJ)": -4.44, "rev-vdW-DF2": -4.19, "RPBE": -3.46}, {"member": "COF₂", "note": "Its own record lists a doubt. Its path starts from an adduct with the surface, whose forming wasn't followed. Its path ends as COF (on 1 N and 1 Si) + F (on 1 Si).", "r²SCAN+rVV10": -6.26, "HSE06-D3(BJ)": -6.12, "rev-vdW-DF2": -5.76, "RPBE": -4.86}, {"member": "ClF₃", "note": "Its own record lists a doubt. The value isn't for a plain product, since two of the gas's bonds have parted. Its path ends as ClF (on 1 Si) + 2 F (each on 1 Si). DFT also met a lower product, in which more of the gas's bonds have parted, for a reaction energy of -11.64 eV in r²SCAN+rVV10. The lowest product found with just one bond parted gives -3.78 eV in r²SCAN+rVV10, but has a bent ClF₂, and a straight one parted further as DFT relaxed it.", "r²SCAN+rVV10": -8.47, "HSE06-D3(BJ)": -7.9, "rev-vdW-DF2": -7.84, "RPBE": -7.06}, {"member": "F₂", "note": "Its own record lists a doubt. Its path ends as 2 F (each on 1 Si).", "r²SCAN+rVV10": -9.04, "HSE06-D3(BJ)": -8.56, "rev-vdW-DF2": -8.38, "RPBE": -7.89}, {"member": "NF₃", "note": "Its own record lists a doubt. Its path ends as 3 F (each on 1 Si) + N (on 1 N), with the surface's Si86–N97 parted, and Si86–N101 and Si89–N99 formed. That has reacted further, for -13.25 eV in r²SCAN+rVV10, and the value is to the lowest product found that hasn't. The lowest product found with no other bond of the gas parted is F (on 1 Si) + NF₂ (on 1 N and 1 Si).", "r²SCAN+rVV10": -5.32, "HSE06-D3(BJ)": -5.14, "rev-vdW-DF2": -5.01, "RPBE": -4.12}, {"member": "PF₃", "note": "Its own record lists a doubt. Its path starts from an adduct with the surface, whose forming wasn't followed. Its path ends as F (on 1 Si) + PF₂ (on 1 N and 1 Si).", "r²SCAN+rVV10": -4.72, "HSE06-D3(BJ)": -4.77, "rev-vdW-DF2": -4.2, "RPBE": -3.4}, {"member": "SF₄", "note": "Its own record lists a doubt. Its path ends as 3 F (each on 1 Si) + SF (on 1 N), with the surface's Si93–N103 parted, and Si87–N102 and Si93–N98 formed. That has reacted further, for -8.43 eV in r²SCAN+rVV10, and the value is to the lowest product found that hasn't. The lowest product found with no other bond of the gas parted is F (on 1 Si) + SF₃ (on 1 N and 1 Si).", "r²SCAN+rVV10": -3.96, "HSE06-D3(BJ)": -3.89, "rev-vdW-DF2": -3.49, "RPBE": -2.4}, {"member": "SF₆", "note": "Its own record lists a doubt. The value isn't for a plain product, since two of the gas's bonds have parted or stretched by over a fifth. It ends as F (on 1 Si) + SF₅ (on 1 N and 1 Si), where S124–F128 is stretched by over a fifth.", "r²SCAN+rVV10": -4.44, "HSE06-D3(BJ)": -4.19, "rev-vdW-DF2": -4.05, "RPBE": -2.8}, {"member": "SOCl₂", "note": "Its own record lists a doubt. Its path ends as Cl (on 1 Si) + SOCl (on 1 N and 1 Si). It's to the lowest product found. The path's own is -4.44 eV in r²SCAN+rVV10. The lowest product found with no other bond of the gas parted is another form of Cl (on 1 Si) + SOCl (on 1 N and 1 Si). Off the path, one of the potential's adsorbed complexes fell in DFT to 2 Cl (each on 1 Si) + SO (on 2 N and 1 Si), for a lower reaction energy, of -5.68 eV in r²SCAN+rVV10, which includes any change in the surface's own bonds.", "r²SCAN+rVV10": -5.22, "HSE06-D3(BJ)": -5.51, "rev-vdW-DF2": -4.77, "RPBE": -3.39}]}]}